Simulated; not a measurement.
{"defect": "interstitial O", "place": "0.7 Å into the β-Ga₂O₃ from interface 1, β-Ga₂O₃(-201) under amorphous Al₂O₃", "stack": "amorphous Al₂O₃ on β-Ga₂O₃(-201)", "series": ["interstitial O in a stack of amorphous Al₂O₃ on β-Ga₂O₃(-201), by its depth at interface 1, β-Ga₂O₃(-201) under amorphous Al₂O₃"], "model": "The clean cell has 270 atoms and is 10.6 × 10.6 Å in the plane. It repeats 14 Å of β-Ga₂O₃ and 11 Å of amorphous Al₂O₃, with no vacuum. The periodic stack has 14 Å of β-Ga₂O₃(-201), at its own lattice, and 11 Å of amorphous Al₂O₃, with two abrupt interfaces and no hydrogen. The glass was melted and quenched between the crystal's faces, with springs to keep the crystal whole, on the learned potential NEP89, and then annealed on the learned potential PET-MAD, while a restraint kept the layers from polarising along the normal. This one was chosen from 8 that r²SCAN relaxed, by their energies, gaps, built-in fields and odd coordinations. r²SCAN aged it by keeping whichever of 350 local disturbances lowered it, and relaxed its atoms and its period. It keeps a mean in-plane tension of 4 GPa, the interfaces' own included. It is one model of many possible local structures. The Al₂O₃ has partly ordered, following the crystal, with its O in five planes, so it is no true glass, though its band edges are taken as the glass's.", "method": "Plane-wave PAW DFT in our DFT code, with waves that fade out about a cutoff of 510 eV and end at 561, the one k-point (¼, ¼, ¼) and 0.01 eV of Gaussian smearing. The meta-GGA r²SCAN and the screened hybrid HSE06 each relaxed all the atoms, at a fixed lattice. The learned potential PET-MAD, which knows no charge, relaxed 76 starts near this site and proposed 29 forms. Rough neutral single points, and then the relaxed states' orbitals, suggested which charges could be stable with the Fermi level between about 0.0 and 5.8 eV on HSE06's scale below. No charge past ±4 was tried, nor past ±2 in a cell that differs from the clean one only by an O atom or an added H. r²SCAN relaxed the likeliest forms, and some that were built by rule, with the charge +2, +1, 0, −1 or −2. In each charge that it held, it also relaxed any new form among the lowest two that another learned potential found from those forms and 32 or more distortions. That search had two rounds, whose starts and forms are counted together, repeats included. The second had more and other distortions, and handed up to twice as many forms to r²SCAN. HSE06 relaxed the lowest of them and further starts, with the charge +2, +1, 0, −1 or −2. Each charge's lowest state was then solved again, in every functional, with a free spin and a search for lower electronic states. A charge counts only if it stays at the defect. Its periodic images are removed by this study's own solution of Komsa and Pasquarello's model, with a Gaussian charge and a fitted dipole between layers of calculated permittivity, lined up at the far atoms. As a check, HSE06 relaxed each state again in a cell of twice the area, without that search. A layer's band edges are calculated apart, in the same functional on a k-mesh, and lined up by the potential at its inner atoms. They are the bulk material's, and lack a thin layer's confinement, though a monolayer's are those of the lone sheet. A crystal's have r²SCAN's shift from spin–orbit coupling, which nothing else has, and a glass's lie in the tails of its bands. No energy has vibrations or temperature.", "known_errors": "Against 10 measured levels of dangling bonds at Si and SiC under SiO₂, HSE06 was 0.58 eV off on average (28% of the gap). That failed our check, as it did no better between like cases than predicting no change. On Si its +1/0 levels were on average 0.31 eV too low (28%), and its 0/−1 levels 0.13 eV too high (12%). On SiC those of a C adatom over a second-layer C, which may not be the measured centre, were 2.01 eV too high (62%). Against 46 measured levels of main-group defects in bulk crystals, placed in the middle of such stacks' channels, HSE06 gave a value for 43, and was 0.13 eV off on average (7% of the gap). That missed our marks, but beat predicting no change between like cases. Against 24 measured levels of transition metals placed likewise, HSE06 was 0.18 eV off on average (13% of the gap). That passed our check. Against 9 measured levels in insulators, which are less surely assigned, HSE06 gave a value for 7, and was 0.54 eV off on average (8% of the insulator's calculated gap), mostly too low. That missed our marks, but beat predicting no change between like cases. Against 36 measured valence offsets at insulators, HSE06 was 0.73 eV off on average (36% of their size), mostly too low. That missed our marks, but beat predicting no change between like cases. HSE06's isotropic hyperfine couplings were a median of 22% from 9 measured ones. That missed our marks, but beat predicting no change between like cases. This stack's HSE06 barrier for holes from β-Ga₂O₃ into amorphous Al₂O₃, as a mean over its interfaces, is 0.77 eV (14% of the latter layer's calculated gap) under the median of 3 laboratories' measurements, which span 0.8 eV. A 4×4 k-mesh moved r²SCAN's formation energies of seven defects by up to 0.03 eV (about 1%) in a stack on Si that is 12 Å wide, and a Si vacancy's by 0.18 eV (about 5%) in one of 11 Å. The search for forms had one round unless the method says two, and it can miss a lower one, above all in a glass. After one round, a harder search put some charge over 0.1 eV lower in r²SCAN in 18 of 70 random defects, by 0.55 eV on average (19% of those formation energies) and up to 1.3. After two, a third round did so in 8 of 50 others, by 0.47 eV on average (23% of those formation energies) and up to 1.0. A state with fewer than two unpaired electrons had our DFT code's light search for lower electronic states, and its standard one lowered none of 180 such states. In 139 defects, VASP's r²SCAN levels on the same structures differed by 0.02 eV on average (0.8% of the first layer's HSE06 gap).", "notes": ["In HSE06's charge −1 and −2 the added atom has displaced one of the stack's own, which leaves O255 as the interstitial. ", "In charge −1 it lies 2.5 Å into the amorphous Al₂O₃ from interface 1, β-Ga₂O₃(-201) under amorphous Al₂O₃.", "In charge −2 it lies 2.4 Å into the amorphous Al₂O₃ from interface 1, β-Ga₂O₃(-201) under amorphous Al₂O₃.", "In HSE06 the valence band of amorphous Al₂O₃ reaches into the gap of β-Ga₂O₃, to 0.68 eV, so a level or a Fermi level under that lies in that band."], "conventions": "Edges, levels and orbitals count from each functional's own valence edge of β-Ga₂O₃, where that layer comes nearest to the defect. A formation energy has the Fermi level there, and exchanges atoms with O₂ molecules. Atoms keep their numbers in the clean stack. The near atoms' places count from the defect's centre, with z across the layers. Each is at its periodic image nearest that, so a bond may cross the cell's edge. An IAO charge is an atom's charge in our DFT code's intrinsic atomic orbitals. A distortion includes any shift of whole layers against each other, which so small a cell can exaggerate.", "band_edges_eV": {"HSE06": {"β-Ga₂O₃": {"valence": 0.0, "conduction": 4.19}, "amorphous Al₂O₃": {"valence": 0.68, "conduction": 6.12}}, "HISS": {"β-Ga₂O₃": {"valence": 0.0, "conduction": 5.35}, "amorphous Al₂O₃": {"valence": 0.74, "conduction": 7.25}}, "TASK": {"β-Ga₂O₃": {"valence": 0.0, "conduction": 4.22}, "amorphous Al₂O₃": {"valence": 0.73, "conduction": 6.85}}, "r²SCAN": {"β-Ga₂O₃": {"valence": 0.0, "conduction": 3.02}, "amorphous Al₂O₃": {"valence": 0.67, "conduction": 5.05}}, "G₀W₀ from HSE06, in the bulk crystal, on HSE06's scale, with no like correction to the defect's levels": {"known_error": "G₀W₀'s edges aren't shown to be better than the hybrids'. It has no vertex terms or vibrations, its gap of Si is 1.41 eV, or 26% over the 1.12 measured at room temperature, and a start from r²SCAN made seven crystals' gaps 6 to 15% narrower.", "β-Ga₂O₃": {"valence": -1.09, "conduction": 4.38}}}, "lowest held charges as the Fermi level rises through the gap of β-Ga₂O₃": {"HSE06": ["+1", "0", "−2"], "HISS": ["+1", "0", "−2"], "TASK": ["+1", "0", "−1", "−2"], "r²SCAN": ["+1", "0", "−2"]}, "charge_transition_levels": [{"charges": "+1/0", "eV": {"HSE06": 1.29, "HISS": 1.78, "TASK": 0.57, "r²SCAN": 0.49}, "against β-Ga₂O₃": {"in the gap": ["HSE06", "HISS", "TASK", "r²SCAN"]}, "in_HSE06": {"both_charges_can_be_the_lowest": true, "mass_weighted_distortion_angstrom_root_u": 3.0, "from the edges of β-Ga₂O₃, eV": {"over_valence": 1.29, "under_conduction": 2.91}, "from the edges of amorphous Al₂O₃, eV": {"over_valence": 0.6, "under_conduction": 4.83}, "at the fixed atoms of charge +1": {"vertical_level_eV": 3.13, "relaxation_energy_eV": 1.84}, "eV in a cell of twice the area": 1.22}}, {"charges": "0/−1", "eV": {"HSE06": 3.31, "HISS": 4.14, "TASK": 2.26, "r²SCAN": 2.16}, "against β-Ga₂O₃": {"in the gap": ["HSE06", "HISS", "TASK", "r²SCAN"]}, "in_HSE06": {"both_charges_can_be_the_lowest": false, "mass_weighted_distortion_angstrom_root_u": 18.0, "note": "The two charges differ in their bonds, so the distortion and any relaxation energy include that rebonding, which may have a barrier.", "from the edges of β-Ga₂O₃, eV": {"over_valence": 3.31, "under_conduction": 0.88}, "from the edges of amorphous Al₂O₃, eV": {"over_valence": 2.63, "under_conduction": 2.81}, "eV in a cell of twice the area": 3.37}}, {"charges": "0/−2", "eV": {"HSE06": 3.08, "HISS": 3.81, "TASK": 2.28, "r²SCAN": 2.14}, "against β-Ga₂O₃": {"in the gap": ["HSE06", "HISS", "TASK", "r²SCAN"]}, "in_HSE06": {"both_charges_can_be_the_lowest": true, "mass_weighted_distortion_angstrom_root_u": 18.5, "note": "The two charges differ in their bonds, so the distortion and any relaxation energy include that rebonding, which may have a barrier.", "from the edges of β-Ga₂O₃, eV": {"over_valence": 3.08, "under_conduction": 1.11}, "from the edges of amorphous Al₂O₃, eV": {"over_valence": 2.4, "under_conduction": 3.04}, "eV in a cell of twice the area": 3.05}}, {"charges": "−1/−2", "eV": {"HSE06": 2.85, "HISS": 3.48, "TASK": 2.29, "r²SCAN": 2.12}, "against β-Ga₂O₃": {"in the gap": ["HSE06", "HISS", "TASK", "r²SCAN"]}, "in_HSE06": {"both_charges_can_be_the_lowest": false, "mass_weighted_distortion_angstrom_root_u": 3.9, "from the edges of β-Ga₂O₃, eV": {"over_valence": 2.85, "under_conduction": 1.34}, "from the edges of amorphous Al₂O₃, eV": {"over_valence": 2.17, "under_conduction": 3.27}, "at the fixed atoms of charge −1": {"vertical_level_eV": 4.65, "relaxation_energy_eV": 1.8}, "at the fixed atoms of charge −2": {"vertical_level_eV": 1.3, "relaxation_energy_eV": 1.55}, "eV in a cell of twice the area": 2.72}}], "U = E(q+1) + E(q−1) − 2E(q), in eV, by q": {"0": {"HSE06": 2.03, "HISS": 2.36, "TASK": 1.69, "r²SCAN": 1.67}, "−1": {"HSE06": -0.46, "HISS": -0.66, "TASK": 0.03, "r²SCAN": -0.04}}, "charge_states": [{"charge": "+1", "formation_energy_eV": {"HSE06": 0.62, "HISS": -0.08, "r²SCAN": 1.38}, "in_HSE06": {"net_spin_moment_mu_B": 1, "atoms": [{"atom": "O271", "bonds_angstrom": {"O121": 1.29, "Al153": 1.982, "Ga46": 2.219}, "bond_angles_degrees": [103.5, 106.8, 149.2], "iao_charge": -0.16}, {"atom": "O121", "bonds_angstrom": {"O271": 1.29, "Ga53": 2.055, "Ga47": 2.261}, "bond_angles_degrees": [101.2, 109.2, 113.2], "iao_charge": -0.17, "iao_charge_in_the_clean_stack": -0.8}, {"atom": "Ga46", "bonds_angstrom": {"O106": 1.873, "O144": 1.896, "O103": 1.958, "O111": 1.969, "O125": 2.15, "O271": 2.219}, "iao_charge": 1.12, "iao_charge_in_the_clean_stack": 1.12}, {"atom": "Al153", "bonds_angstrom": {"O255": 1.809, "O253": 1.825, "O201": 1.831, "O211": 1.868, "O271": 1.982}, "iao_charge": 1.31, "iao_charge_in_the_clean_stack": 1.34}], "new_bonds_angstrom": {"Ga46–O271": 2.22, "O121–O271": 1.29, "Al153–O211": 1.87, "Al153–O271": 1.98}, "broken_bonds_angstrom": {"Ga46–O121": 2.87, "O121–Al153": 2.61}, "largest_move_of_a_host_atom_angstrom": {"within 5 Å": 0.81, "beyond": 0.18}, "hirshfeld_spins": {"O271": 0.44, "O121": 0.41}, "hyperfine_couplings_MHz": [{"atom": "O271", "isotope": "O-17", "isotropic": -43.7, "principal_values": [-212.2, 38.9, 42.1]}, {"atom": "O121", "isotope": "O-17", "isotropic": -37.9, "principal_values": [-198.9, 40.8, 44.3]}, {"atom": "O132", "isotope": "O-17", "isotropic": -14.6, "principal_values": [-30.1, -7.1, -6.7]}, {"atom": "Ga47", "isotope": "Ga-69", "isotropic": -25.0, "principal_values": [-29.8, -29.2, -16.1]}], "localised_orbitals": [{"eV": 2.38, "spin": "down", "filling": 0.0, "share_on_the_near_atoms": 0.9, "largest_shares": {"O271": 0.42, "O121": 0.38}}], "included_correction_for_periodic_images_eV": 0.07, "near_atoms_angstrom": {"O271": [-0.11, 0.06, 0.06], "O121": [-1.28, -0.21, -0.42], "Al153": [-0.38, -0.11, 2.02], "Ga46": [1.26, 0.29, -1.66], "O144": [2.22, -0.8, -0.44], "O253": [1.3, 0.6, 1.94], "O125": [1.62, 2.07, -0.51], "O255": [-1.21, -1.69, 1.75], "Ga53": [-1.96, 1.23, -1.73], "O103": [0.49, -1.27, -2.55], "Ga47": [-1.12, -2.0, -1.79], "O111": [-0.09, 1.42, -2.55], "O201": [-1.73, 1.12, 2.11], "O145": [-0.06, -2.92, -0.46], "Ga56": [1.64, -2.47, 0.07], "O131": [-1.26, 2.65, -0.63], "Al161": [1.71, 2.18, 1.32], "O211": [0.3, -0.89, 3.58], "O106": [2.72, 0.88, -2.69]}}, "change of HSE06's formation energy in a cell of twice the area, eV": 0.05, "higher_forms_without_the_electronic_search": {"HSE06": [{"eV_higher": 0.12, "net_spin_moment_mu_B": 1, "new_bonds_angstrom": {"Ga46–O271": 2.15, "Ga47–O271": 2.14, "O121–O271": 1.29, "Al153–O211": 1.9}, "broken_bonds_angstrom": {"Ga46–O121": 2.92, "Ga47–O121": 2.98}}], "r²SCAN": [{"eV_higher": 0.13, "net_spin_moment_mu_B": 1, "new_bonds_angstrom": {"Ga46–O271": 2.12, "Ga47–O271": 2.12, "O121–O271": 1.33, "Al153–O211": 1.93}, "broken_bonds_angstrom": {"Ga46–O121": 2.91, "Ga47–O121": 2.97}}, {"eV_higher": 0.24, "net_spin_moment_mu_B": 1, "new_bonds_angstrom": {"O121–O271": 1.32, "Al153–O211": 1.87, "Al153–O271": 1.87, "Al165–O232": 2.11}, "broken_bonds_angstrom": {"O121–Al153": 2.95}}]}}, {"charge": "0", "formation_energy_eV": {"HSE06": 1.9, "HISS": 1.69, "r²SCAN": 1.87}, "in_HSE06": {"net_spin_moment_mu_B": 0, "atoms": [{"atom": "O271", "bonds_angstrom": {"O121": 1.4, "Al153": 1.86, "Ga46": 2.021}, "bond_angles_degrees": [101.8, 104.9, 153.2], "iao_charge": -0.41}, {"atom": "Ga46", "bonds_angstrom": {"O144": 1.902, "O106": 1.916, "O103": 1.973, "O111": 1.996, "O271": 2.021, "O125": 2.164}, "iao_charge": 1.13, "iao_charge_in_the_clean_stack": 1.12}, {"atom": "O121", "bonds_angstrom": {"O271": 1.4, "Ga53": 1.925, "Ga47": 1.958}, "bond_angles_degrees": [112.2, 112.4, 112.9], "iao_charge": -0.38, "iao_charge_in_the_clean_stack": -0.8}, {"atom": "Al153", "bonds_angstrom": {"O255": 1.815, "O253": 1.841, "O201": 1.847, "O271": 1.86, "O211": 1.946}, "iao_charge": 1.32, "iao_charge_in_the_clean_stack": 1.34}], "new_bonds_angstrom": {"Ga46–O271": 2.02, "O121–O271": 1.4, "Al153–O211": 1.95, "Al153–O271": 1.86}, "broken_bonds_angstrom": {"Ga46–O121": 2.68, "O121–Al153": 2.6}, "largest_move_of_a_host_atom_angstrom": {"within 5 Å": 0.67, "beyond": 0.17}, "localised_orbitals": [{"eV": 0.26, "spin": "both", "filling": 1.0, "share_on_the_near_atoms": 0.74, "largest_shares": {"O121": 0.33, "O271": 0.23, "O125": 0.06}}, {"eV": 0.53, "spin": "both", "filling": 1.0, "share_on_the_near_atoms": 0.74, "largest_shares": {"O271": 0.31, "O121": 0.26, "O132": 0.12, "O144": 0.07}}], "included_correction_for_periodic_images_eV": 0.0, "near_atoms_angstrom": {"O271": [0.0, 0.0, 0.0], "O121": [-1.21, -0.31, -0.63], "Al153": [-0.36, -0.14, 1.82], "Ga46": [1.23, 0.26, -1.58], "O253": [1.33, 0.59, 1.92], "O144": [2.32, -0.86, -0.5], "O255": [-1.22, -1.73, 1.7], "O125": [1.65, 2.09, -0.51], "Ga53": [-1.94, 1.18, -1.6], "Ga47": [-1.1, -1.93, -1.73], "O201": [-1.73, 1.08, 2.06], "O111": [-0.07, 1.44, -2.54], "O103": [0.51, -1.27, -2.59], "Ga56": [1.66, -2.46, 0.06], "O145": [-0.02, -2.95, -0.48], "O131": [-1.24, 2.66, -0.59], "Al161": [1.73, 2.18, 1.31], "O211": [0.27, -0.89, 3.5], "O106": [2.69, 0.87, -2.67]}}, "change of HSE06's formation energy in a cell of twice the area, eV": -0.02, "higher_forms_without_the_electronic_search": {"r²SCAN": [{"eV_higher": 0.29, "net_spin_moment_mu_B": 0, "new_bonds_angstrom": {"Ga47–O271": 2.03, "O121–O271": 1.42, "Al153–O211": 1.97, "Al153–O271": 1.86}, "broken_bonds_angstrom": {"Ga47–O121": 2.73, "O121–Al153": 2.57, "Al193–O261": 2.41}}, {"eV_higher": 0.43, "net_spin_moment_mu_B": 0, "new_bonds_angstrom": {"Ga45–O144": 1.86, "Ga46–O271": 1.9, "Ga56–O271": 1.82, "Ga60–O271": 1.83, "O106–O144": 1.44}, "broken_bonds_angstrom": {"Ga45–O106": 2.43, "Ga46–O106": 2.84, "Ga56–O144": 4.05, "Ga60–O144": 3.2}}, {"eV_higher": 0.57, "net_spin_moment_mu_B": 0, "new_bonds_angstrom": {"Al152–O271": 1.84, "Al165–O232": 2.03, "Al166–O263": 1.98, "Al171–O271": 1.79, "Al196–O255": 2.03, "O255–O271": 1.46}, "broken_bonds_angstrom": {"Al152–O255": 2.72, "Al162–O262": 2.78, "Al171–O255": 2.3, "Al196–O263": 3.35}}, {"eV_higher": 0.76, "net_spin_moment_mu_B": 0, "new_bonds_angstrom": {"Al152–O271": 1.81, "Al153–O271": 1.89, "O255–O271": 1.47}, "broken_bonds_angstrom": {"Al152–O255": 2.66}}, {"eV_higher": 1.23, "net_spin_moment_mu_B": 0, "new_bonds_angstrom": {"Ga47–O271": 1.87, "Ga56–O271": 2.12, "O145–O271": 1.47}, "broken_bonds_angstrom": {"Ga47–O145": 2.59}}, {"eV_higher": 1.29, "net_spin_moment_mu_B": 0, "new_bonds_angstrom": {"Ga46–O271": 1.88, "O144–O271": 1.48}, "broken_bonds_angstrom": {"Ga46–O144": 2.52}}]}}, {"charge": "−1", "formation_energy_eV": {"HSE06": 5.22, "HISS": 5.83, "r²SCAN": 4.03}, "in_HSE06": {"net_spin_moment_mu_B": 1, "atoms": [{"atom": "O271", "bonds_angstrom": {"Al171": 1.778, "Al152": 1.851, "Al153": 1.851}, "bond_angles_degrees": [115.3, 118.0, 120.0], "iao_charge": -0.84}, {"atom": "O255", "bonds_angstrom": {"Al162": 1.905, "Al153": 1.958, "Al196": 2.092}, "bond_angles_degrees": [90.5, 118.2, 131.9], "iao_charge": -0.51, "iao_charge_in_the_clean_stack": -0.88}, {"atom": "Al152", "bonds_angstrom": {"O271": 1.851, "O261": 1.874, "O266": 1.939, "O233": 1.993, "O217": 2.008, "O211": 2.01}, "iao_charge": 1.25, "iao_charge_in_the_clean_stack": 1.26}, {"atom": "Al162", "bonds_angstrom": {"O211": 1.849, "O230": 1.85, "O270": 1.891, "O255": 1.905, "O231": 1.925}, "iao_charge": 1.34, "iao_charge_in_the_clean_stack": 1.34}, {"atom": "O262", "bonds_angstrom": {"Al155": 1.669, "Al196": 1.688}, "bond_angles_degrees": [133.3], "iao_charge": -0.93, "iao_charge_in_the_clean_stack": -0.89}, {"atom": "Al171", "bonds_angstrom": {"O268": 1.762, "O271": 1.778, "O224": 1.792, "O129": 1.799}, "bond_angles_degrees": [101.6, 104.1, 105.9, 110.5, 116.8, 118.3], "iao_charge": 1.33, "iao_charge_in_the_clean_stack": 1.35}, {"atom": "Al196", "bonds_angstrom": {"O262": 1.688, "O244": 1.856, "O224": 1.858, "O201": 1.867, "O255": 2.092}, "iao_charge": 1.29, "iao_charge_in_the_clean_stack": 1.32}, {"atom": "O263", "bonds_angstrom": {"Al155": 1.739, "Al191": 1.895, "Al166": 1.936}, "bond_angles_degrees": [93.1, 125.9, 139.2], "iao_charge": -0.91, "iao_charge_in_the_clean_stack": -0.9}], "new_bonds_angstrom": {"Al152–O271": 1.85, "Al153–O271": 1.85, "Al162–O255": 1.91, "Al166–O263": 1.94, "Al171–O271": 1.78, "Al175–O211": 2.05, "Al196–O255": 2.09}, "broken_bonds_angstrom": {"Al152–O255": 2.86, "Al162–O262": 2.98, "Al171–O255": 3.09, "Al196–O263": 3.41}, "largest_move_of_a_host_atom_angstrom": {"within 5 Å": 1.97, "beyond": 1.16}, "hirshfeld_spins": {"O255": 0.71}, "hyperfine_couplings_MHz": [{"atom": "O255", "isotope": "O-17", "isotropic": -50.8, "principal_values": [-300.9, 73.9, 74.7]}, {"atom": "O271", "isotope": "O-17", "isotropic": -21.3, "principal_values": [-59.0, -2.5, -2.4]}, {"atom": "O262", "isotope": "O-17", "isotropic": -30.3, "principal_values": [-56.6, -17.2, -17.1]}, {"atom": "O201", "isotope": "O-17", "isotropic": -1.9, "principal_values": [-17.1, 5.6, 5.8]}], "localised_orbitals": [{"eV": 4.03, "spin": "down", "filling": 0.0, "share_on_the_near_atoms": 0.81, "largest_shares": {"O255": 0.67}}], "included_correction_for_periodic_images_eV": 0.04, "near_atoms_angstrom": {"O121": [-0.6, -0.14, -0.49], "Al153": [-0.66, -0.06, 1.4], "Ga46": [1.15, 0.22, -1.58], "O253": [1.04, 0.37, 1.79], "O144": [2.21, -0.88, -0.47], "Ga53": [-1.81, 1.08, -1.49], "O125": [1.62, 1.96, -0.49], "O271": [-1.08, -1.86, 1.56], "Ga47": [-1.01, -1.91, -1.61], "O201": [-1.84, 1.36, 1.69], "Al161": [1.64, 2.02, 1.36], "O111": [0.0, 1.45, -2.6], "O131": [-1.18, 2.67, -0.65], "O103": [0.53, -1.32, -2.64], "Ga56": [1.73, -2.56, 0.04], "O145": [0.06, -3.05, -0.52], "O255": [-1.39, -0.35, 3.2], "O233": [1.64, -2.5, 1.87], "O129": [-2.76, -2.29, -0.59], "Al171": [-2.76, -2.28, 1.21], "Al152": [-0.1, -2.87, 2.77], "Al196": [-3.21, 0.49, 2.62], "O211": [0.69, -1.42, 3.92], "O224": [-3.88, -1.13, 2.01], "O231": [-0.47, 1.8, 4.13], "Al162": [-0.25, -0.03, 4.69], "O266": [-0.52, -4.57, 1.95], "O262": [-3.04, 0.91, 4.24], "O217": [-1.79, -3.32, 3.77], "O268": [-3.33, -3.89, 1.64], "O244": [-4.71, 1.47, 2.14], "O261": [0.97, -3.92, 3.89], "Al191": [4.33, 1.8, 3.24], "O270": [1.17, 0.79, 5.63], "O230": [-0.95, -1.34, 5.8], "Al166": [3.04, 0.75, 5.47], "Al155": [-4.11, 0.98, 5.52], "O263": [4.87, 1.0, 4.87]}}, "change of HSE06's formation energy in a cell of twice the area, eV": 0.04, "higher_forms_without_the_electronic_search": {"r²SCAN": [{"eV_higher": 0.36, "net_spin_moment_mu_B": 1, "new_bonds_angstrom": {"Al152–O271": 1.77, "Al165–O232": 2.03, "Al166–O263": 1.97, "Al171–O271": 1.82, "Al196–O255": 1.85}, "broken_bonds_angstrom": {"Al152–O255": 2.88, "Al162–O262": 2.78, "Al196–O263": 3.38}}, {"eV_higher": 0.48, "net_spin_moment_mu_B": 1, "new_bonds_angstrom": {"Al152–O271": 1.76, "Al165–O232": 2.04, "Al171–O271": 1.81, "Al196–O255": 1.84}, "broken_bonds_angstrom": {"Al152–O255": 2.92, "Al196–O263": 3.04}}, {"eV_higher": 1.29, "net_spin_moment_mu_B": 1, "new_bonds_angstrom": {"Ga47–O271": 1.88, "Ga57–O271": 2.08, "Al166–O263": 1.98, "Al171–O271": 1.8}, "broken_bonds_angstrom": {"Ga47–O129": 2.99, "Al162–O262": 2.84, "Al196–O263": 3.26}}]}}, {"charge": "−2", "formation_energy_eV": {"HSE06": 8.07, "HISS": 9.31, "r²SCAN": 6.14}, "in_HSE06": {"net_spin_moment_mu_B": 0, "atoms": [{"atom": "O271", "bonds_angstrom": {"Al171": 1.757, "Al152": 1.838, "Al153": 1.884}, "bond_angles_degrees": [109.8, 111.7, 117.6], "iao_charge": -0.88}, {"atom": "Al152", "bonds_angstrom": {"O271": 1.838, "O261": 1.902, "O217": 1.983, "O266": 1.983, "O211": 2.012, "O233": 2.022}, "iao_charge": 1.26, "iao_charge_in_the_clean_stack": 1.26}, {"atom": "O255", "bonds_angstrom": {"Al162": 1.8, "Al153": 1.811, "Al196": 1.849}, "bond_angles_degrees": [96.9, 120.4, 122.2], "iao_charge": -0.93, "iao_charge_in_the_clean_stack": -0.88}, {"atom": "Al162", "bonds_angstrom": {"O255": 1.8, "O230": 1.872, "O211": 1.89, "O231": 1.948, "O270": 2.004}, "iao_charge": 1.34, "iao_charge_in_the_clean_stack": 1.34}, {"atom": "O262", "bonds_angstrom": {"Al155": 1.647, "Al196": 1.693}, "bond_angles_degrees": [139.3], "iao_charge": -0.95, "iao_charge_in_the_clean_stack": -0.89}, {"atom": "Al171", "bonds_angstrom": {"O271": 1.757, "O268": 1.766, "O224": 1.788, "O129": 1.814}, "bond_angles_degrees": [97.6, 103.7, 105.4, 115.9, 115.9, 118.0], "iao_charge": 1.32, "iao_charge_in_the_clean_stack": 1.35}, {"atom": "Al196", "bonds_angstrom": {"O262": 1.693, "O255": 1.849, "O201": 1.908, "O224": 1.909, "O244": 2.006}, "iao_charge": 1.28, "iao_charge_in_the_clean_stack": 1.32}, {"atom": "O263", "bonds_angstrom": {"Al155": 1.726, "Al191": 1.892, "Al166": 1.942}, "bond_angles_degrees": [93.5, 124.4, 141.5], "iao_charge": -0.91, "iao_charge_in_the_clean_stack": -0.9}], "new_bonds_angstrom": {"Al152–O271": 1.84, "Al153–O271": 1.88, "Al162–O255": 1.8, "Al166–O263": 1.94, "Al171–O271": 1.76, "Al175–O211": 1.97, "Al196–O255": 1.85}, "broken_bonds_angstrom": {"Al152–O255": 2.74, "Al162–O262": 2.75, "Al171–O255": 3.02, "Al196–O263": 3.59}, "largest_move_of_a_host_atom_angstrom": {"within 5 Å": 1.84, "beyond": 1.25}, "included_correction_for_periodic_images_eV": 0.27, "near_atoms_angstrom": {"O121": [-0.57, -0.16, -0.52], "Al153": [-0.66, -0.14, 1.43], "Ga46": [1.17, 0.21, -1.58], "O253": [1.06, 0.34, 1.79], "O144": [2.24, -0.9, -0.49], "Ga53": [-1.8, 1.07, -1.46], "O125": [1.66, 1.94, -0.48], "O271": [-1.01, -1.99, 1.38], "Ga47": [-0.99, -1.92, -1.61], "O201": [-1.85, 1.38, 1.61], "Al161": [1.67, 1.99, 1.38], "O111": [0.03, 1.44, -2.61], "O131": [-1.16, 2.68, -0.68], "O103": [0.55, -1.32, -2.67], "Ga56": [1.75, -2.57, 0.05], "O145": [0.14, -3.11, -0.63], "O255": [-1.36, -0.4, 3.08], "O233": [1.65, -2.5, 1.87], "O129": [-2.76, -2.32, -0.63], "Al171": [-2.72, -2.32, 1.19], "Al152": [-0.13, -2.83, 2.76], "Al196": [-3.01, 0.37, 2.75], "O211": [0.7, -1.43, 3.95], "O224": [-3.84, -1.17, 1.99], "O231": [-0.57, 1.87, 4.1], "Al162": [-0.4, -0.02, 4.55], "O266": [-0.5, -4.59, 1.94], "O217": [-1.8, -3.29, 3.73], "O244": [-4.64, 1.42, 2.25], "O268": [-3.31, -3.93, 1.62], "O262": [-3.06, 0.68, 4.41], "O261": [0.96, -3.91, 3.88], "O270": [1.1, 0.84, 5.56], "Al191": [4.37, 1.78, 3.27], "O230": [-0.99, -1.31, 5.77], "Al166": [2.97, 0.79, 5.47], "O263": [4.82, 1.03, 4.95], "Al155": [-4.16, 0.98, 5.59]}}, "change of HSE06's formation energy in a cell of twice the area, eV": -0.09, "higher_forms_without_the_electronic_search": {"HSE06": [{"eV_higher": 0.1, "net_spin_moment_mu_B": 0, "new_bonds_angstrom": {"Ga57–O271": 1.94, "Al152–O271": 1.77, "Al165–O232": 2.0, "Al166–O263": 1.95, "Al171–O271": 1.79, "Al196–O255": 1.81}, "broken_bonds_angstrom": {"Al152–O255": 2.84, "Al162–O262": 2.83, "Al196–O263": 3.45}}], "r²SCAN": [{"eV_higher": 0.07, "net_spin_moment_mu_B": 0, "new_bonds_angstrom": {"Ga57–O271": 1.94, "Al152–O271": 1.77, "Al165–O232": 2.01, "Al166–O263": 1.96, "Al171–O271": 1.8, "Al196–O255": 1.81}, "broken_bonds_angstrom": {"Al152–O255": 2.81, "Al162–O262": 2.8, "Al196–O263": 3.45}}]}}], "to_add_to_HSE06's_formation_energies_eV": {"with O from β-Ga₂O₃ that is in equilibrium with the element Ga": 3.27}, "HSE06's levels beyond that range, without the electronic search, eV": {"+2/+1": -0.25}, "charges_tried_and_not_held": {"r²SCAN": {"+2": "a hole lay in the stack's own filled states, wholly or in part"}}, "agreement_of_the_functionals": {"formation_energies_of_one_sign": "3 of 4"}, "run_times": ["r²SCAN relaxation in our DFT code (270 atoms): 60 s on 16 vCPUs (AMD EPYC).", "search of the defect's forms with the learned potential PET-MAD, 2 runs (271 atoms): 293 to 536 s each on 16 vCPUs (AMD EPYC, Intel Xeon).", "r²SCAN single point with a search for lower states in our DFT code (270 atoms): 108 s on 16 vCPUs (AMD EPYC).", "r²SCAN rough single points on the proposed forms in our DFT code, 8 runs (271 atoms): 49 to 168 s each on 16 vCPUs (AMD EPYC, AMD EPYC 9755, Intel Xeon 6975P-C).", "r²SCAN relaxation in our DFT code, 28 runs (270 to 271 atoms): 10 to 38 s each on one H100.", "relaxations with a learned potential, and not DFT, 7 runs (271 atoms): 13 to 21 s each on one shared H100.", "r²SCAN single point with a search for lower states in our DFT code, 6 runs (271 atoms): 12 to 18 s each on one H100.", "HSE06 relaxation in our DFT code (270 atoms): 278 s on 16 vCPUs (AMD EPYC).", "HSE06 single point with a search for lower states in our DFT code (270 atoms): 558 s on 32 vCPUs (AMD EPYC).", "HSE06 relaxation in our DFT code, 12 runs (271 to 541 atoms): 15 to 91 s each on one H100.", "HSE06 single point with a search for lower states in our DFT code, 7 runs (271 atoms): 37 to 90 s each on one H100.", "HISS single point with a search for lower states in our DFT code, 4 runs (271 atoms): 54 to 65 s each on one H100.", "HISS single point with a search for lower states in our DFT code (270 atoms): 734 s on 32 vCPUs (AMD EPYC).", "TASK single point with a search for lower states in our DFT code, 4 runs (271 atoms): 12 to 14 s each on one H100.", "TASK single point with a search for lower states in our DFT code (270 atoms): 107 s on 16 vCPUs (AMD EPYC)."]}